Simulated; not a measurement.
{"formula": "Ba3TaP4", "space_group": "Pnma", "property": "plasma frequency and Fermi velocity", "method": {"name": "r²SCAN+rVV10", "program": "The DFT code and BoltzTraP2 26.3.1", "known_error": "In our tests on 28 metals, its plasma frequencies missed the measured ones by 13% in the median and were mostly too high, most of all in the magnets Fe and FeSn, at 1.7 and 2.6 times the measured."}, "notes": ["BoltzTraP2 interpolated the bands from 15102 irreducible k-points. The sums over the Fermi surface are at 300 K, without spin–orbit coupling. The plasma frequency is Drude's, unscreened. All electrons are taken to have one mean free path λ, which isn't calculated. Correlations that make electrons heavier are left out."], "caution": "Some of these results are doubtful; see the notes after them.", "values": {"plasma_frequency_eV": 1.45, "rms_fermi_velocity_1e5_m_per_s": 4.45, "resistivity_times_mean_free_path_1e-16_ohm_m2": 110, "lowest_plasma_frequency_eV": 0.2, "highest_plasma_frequency_eV": 2.49, "resistivity_times_mean_free_path_along_best_axis_1e-16_ohm_m2": 37.8, "resistivity_times_mean_free_path_along_worst_axis_1e-16_ohm_m2": null}, "structure": {"cell": {"a": 8.869, "b": 10.613, "c": 9.811}, "sites": [["Ba", "4c", 0.1547, 0.25, 0.0816], ["Ba", "8d", 0.0476, 0.5449, 0.3088], ["Ta", "4c", 0.2555, 0.25, 0.5253], ["P", "4c", 0.0183, 0.25, 0.4156], ["P", "4c", 0.2035, 0.25, 0.7581], ["P", "8d", 0.1292, 0.5465, 0.9841]], "relaxed_in": "r²SCAN+rVV10", "starting_structure": "a calculated one from the Alexandria database"}, "ground_state": {"method": "r²SCAN+rVV10", "program": "dft", "energy_above_hull_meV_per_atom": 47, "magnetic_order": "none"}, "notes_on_the_results": {"notes": ["The plasma frequency is 2.49 eV along b, 0.27 along a and 0.20 along c, with a root mean square of 1.45. On their own k-mesh, these sums have 0.12 states per eV and atom at the Fermi level.", "The resistivity times λ is 37.8 × 10⁻¹⁶ Ω m² along b, 2100 along a and 3400 along c, with a harmonic mean of 110. A product of over 999 isn't given as a value, since it is only rough, and the k-mesh's noise can make it far too low.", "These figures aren't quite converged: between the two densest k-meshes that were used, the lowest, the middle and the highest plasma frequency differ by 0.02, 0.02 and 0.08 eV, and their root mean square by 3%.", "Its free electrons move almost only along one direction. Such a metal often opens a gap by a Peierls distortion, which needs a larger cell or less symmetry than the relaxation allows."]}, "run_times": {"this_property": ["r²SCAN+rVV10 single point with band energies, 40 runs (32 atoms, 54 k-points): from 26 s (bands at 26 k-points) to 5.2 min (bands at 839 k-points) on 16 vCPUs (AMD EPYC), summing to 2.4 h.", "BoltzTraP2, band interpolation and Boltzmann transport, 6 runs (32 atoms, 4 bands): from 2 s (26 irreducible k-points) to 32 s (1,980 irreducible k-points) on 4 vCPUs (AMD EPYC), summing to 47 s.", "BoltzTraP2, band interpolation and Boltzmann transport, 2 runs (32 atoms, 4 bands): 1.9 min (5,432 irreducible k-points) and 15 min (15,102 irreducible k-points) on 32 vCPUs.", "Together these used 47 vCPU-hours."]}}